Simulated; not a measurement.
{"material": "amorphous BeTiO₃ on GaN", "family": "amorphous insulators on GaN and silicon carbide", "design": {"channel": "GaN", "host": "Ti", "guest": "Be", "share": 0.5, "nitrogen": 0}, "what": "one periodic stack of amorphous BeTiO₃ and GaN(0001), with two interfaces", "formula": "Be25Ga120Ti25H18N120O84", "method": "Quenched from the melt with the learned potential PET-MAD, and partly relaxed in r²SCAN with the channel's inner planes held. The barriers use this stack's line-up, HSE06 edges for the channel, and dielectric-dependent PBE0 edges for the vibrating glass. The channel is two mirrored halves, whose backs are capped with hydrogen and face each other across a gap.", "check_against_measurements": {"summary": "Barriers for holes were compared with 18 photoemission values from three groups, mostly of simple oxides on GaN. A change of insulator within one group's values was 0.63 eV off, against 1.03 eV for predicting no change, but among the metal oxides alone it was hardly better than predicting no change. Barriers for electrons failed the same check (1.6 eV off, no better than no change), and oxynitrides, the interface's own dipole and the other properties are unchecked.", "properties": {"barrier for holes": {"bar": "missed, with an error in a change of 0.63 eV, where 0.5 was allowed and predicting no change gives 1.03", "least_change_taken_as_resolved": "0.65 eV"}}, "failed": {"barrier for electrons": "an error in a change of 1.63 eV, against a bar of 0.50 and 1.60 for predicting no change"}}, "known_limit": "Against 12 measured cases on GaN and SiC, ten of this method's conduction edges were within about 0.8 eV, as often high as low. MgO's was about 3 eV too low, and that of an oxide of Al and Ti 1.5 eV too high. So a change in the barrier for electrons between insulators was no better than predicting none.", "caveats": ["By our own rule, a cell is partly crystallised if its cations' strongest Bragg peak is over half a perfect crystal's. Glassy ones have 0.15 to 0.4 of it, and some lie between.", "The hybrid's gaps of these glasses can miss those of real films by about 2 eV either way. Silica's is 9.9 eV against a measured 8.9 (Afanas'ev and Stesmans, 2000), and MgO's barriers on GaN are 2.3 eV for holes and 0.1 for electrons, against a measured 1.2 and 2.8 (Supardan and colleagues, 2019)."], "against_photoemission": "This very pair wasn't compared. In the check's TiO₂ on GaN, the insulator's conduction edge over the channel's valence edge is 0.53 eV above one group's measured value, and the barrier for holes is 0.34 eV above one group's measured value. This design may miss by another amount.", "quench_ps": 13.8, "partly_crystallised": false, "strongest_bragg_peak_of_the_cations": 0.178, "barriers_ev": {"electrons": 0.968, "holes": 1.075}, "r2scan_gap_at_one_k_point_ev": 2.37, "largest_force_left_ev_angstrom": 0.062, "structure_from_learned_potential": {"lattice_angstrom": [[9.567, 5.524, 0.0], [-9.567, 5.524, 0.0], [0.0, 0.0, 45.016]], "sites_fractional": [["Ga", 0.004, 0.4984, 0.6217], ["Ga", 0.1605, 0.837, 0.6247], ["Ga", 0.9983, 0.0024, 0.6219], ["Ga", 0.1682, 0.333, 0.6228], ["Ga", 0.3307, 0.6638, 0.6237], ["Ga", 0.3368, 0.163, 0.6245], ["Ga", 0.4996, 0.4966, 0.6241], ["Ga", 0.6688, 0.8327, 0.623], ["Ga", 0.4902, 0.9895, 0.6263], ["Ga", 0.6633, 0.3294, 0.6227], ["Ga", 0.8319, 0.6646, 0.6218], ["Ga", 0.83, 0.1666, 0.6195], ["N", 0.166, 0.6711, 0.6099], ["N", 0.3306, 0.9959, 0.6092], ["N", 0.1713, 0.1671, 0.6098], ["N", 0.3342, 0.4992, 0.6094], ["N", 0.4994, 0.8296, 0.61], ["N", 0.4988, 0.3309, 0.6086], ["N", 0.6645, 0.6635, 0.6093], ["N", 0.8312, 0.9993, 0.6076], ["N", 0.6565, 0.1589, 0.6099], ["N", 0.8338, 0.4952, 0.6089], ["N", 0.9951, 0.8337, 0.6085], ["N", 0.0023, 0.3333, 0.6075], ["Ga", 0.167, 0.6682, 0.566], ["Ga", 0.3333, 0.9996, 0.5662], ["Ga", 0.1682, 0.167, 0.5659], ["Ga", 0.3339, 0.5001, 0.5659], ["Ga", 0.5, 0.8334, 0.5663], ["Ga", 0.4994, 0.3328, 0.5657], ["Ga", 0.666, 0.666, 0.5657], ["Ga", 0.833, 0.9992, 0.5648], ["Ga", 0.6638, 0.165, 0.5659], ["Ga", 0.8332, 0.499, 0.5654], ["Ga", 1.0, 0.8335, 0.5654], ["Ga", 0.001, 0.3338, 0.5647], ["N", 0.0, 0.5, 0.5514], ["N", 0.1667, 0.8333, 0.5514], ["N", 0.0, 0.0, 0.5514], ["N", 0.1667, 0.3333, 0.5514], ["N", 0.3333, 0.6667, 0.5514], ["N", 0.3333, 0.1667, 0.5514], ["N", 0.5, 0.5, 0.5514], ["N", 0.6667, 0.8333, 0.5514], ["N", 0.5, 0.0, 0.5514], ["N", 0.6667, 0.3333, 0.5514], ["N", 0.8333, 0.6667, 0.5514], ["N", 0.8333, 0.1667, 0.5514], ["Ga", 0.0, 0.5, 0.5079], ["Ga", 0.1667, 0.8333, 0.5079], ["Ga", 0.0, 0.0, 0.5079], ["Ga", 0.1667, 0.3333, 0.5079], ["Ga", 0.3333, 0.6667, 0.5079], ["Ga", 0.3333, 0.1667, 0.5079], ["Ga", 0.5, 0.5, 0.5079], ["Ga", 0.6667, 0.8333, 0.5079], ["Ga", 0.5, 0.0, 0.5079], ["Ga", 0.6667, 0.3333, 0.5079], ["Ga", 0.8333, 0.6667, 0.5079], ["Ga", 0.8333, 0.1667, 0.5079], ["N", 0.1667, 0.6667, 0.4937], ["N", 0.3333, 1.0, 0.4937], ["N", 0.1667, 0.1667, 0.4937], ["N", 0.3333, 0.5, 0.4937], ["N", 0.5, 0.8333, 0.4937], ["N", 0.5, 0.3333, 0.4937], ["N", 0.6667, 0.6667, 0.4937], ["N", 0.8333, 1.0, 0.4937], ["N", 0.6667, 0.1667, 0.4937], ["N", 0.8333, 0.5, 0.4937], ["N", 0.0, 0.8333, 0.4937], ["N", 1.0, 0.3333, 0.4937], ["Ga", 0.1667, 0.6667, 0.4502], ["Ga", 0.3333, 1.0, 0.4502], ["Ga", 0.1667, 0.1667, 0.4502], ["Ga", 0.3333, 0.5, 0.4502], ["Ga", 0.5, 0.8333, 0.4502], ["Ga", 0.5, 0.3333, 0.4502], ["Ga", 0.6667, 0.6667, 0.4502], ["Ga", 0.8333, 1.0, 0.4502], ["Ga", 0.6667, 0.1667, 0.4502], ["Ga", 0.8333, 0.5, 0.4502], ["Ga", 0.0, 0.8333, 0.4502], ["Ga", 1.0, 0.3333, 0.4502], ["N", 0.0, 0.5, 0.436], ["N", 0.1667, 0.8333, 0.436], ["N", 0.0, 0.0, 0.436], ["N", 0.1667, 0.3333, 0.436], ["N", 0.3333, 0.6667, 0.436], ["N", 0.3333, 0.1667, 0.436], ["N", 0.5, 0.5, 0.436], ["N", 0.6667, 0.8333, 0.436], ["N", 0.5, 0.0, 0.436], ["N", 0.6667, 0.3333, 0.436], ["N", 0.8333, 0.6667, 0.436], ["N", 0.8333, 0.1667, 0.436], ["Ga", 0.0, 0.5, 0.3925], ["Ga", 0.1667, 0.8333, 0.3925], ["Ga", 0.0, 0.0, 0.3925], ["Ga", 0.1667, 0.3333, 0.3925], ["Ga", 0.3333, 0.6667, 0.3925], ["Ga", 0.3333, 0.1667, 0.3925], ["Ga", 0.5, 0.5, 0.3925], ["Ga", 0.6667, 0.8333, 0.3925], ["Ga", 0.5, 0.0, 0.3925], ["Ga", 0.6667, 0.3333, 0.3925], ["Ga", 0.8333, 0.6667, 0.3925], ["Ga", 0.8333, 0.1667, 0.3925], ["N", 0.1667, 0.6667, 0.3783], ["N", 0.3333, 1.0, 0.3783], ["N", 0.1667, 0.1667, 0.3783], ["N", 0.3333, 0.5, 0.3783], ["N", 0.5, 0.8333, 0.3783], ["N", 0.5, 0.3333, 0.3783], ["N", 0.6667, 0.6667, 0.3783], ["N", 0.8333, 1.0, 0.3783], ["N", 0.6667, 0.1667, 0.3783], ["N", 0.8333, 0.5, 0.3783], ["N", 0.0, 0.8333, 0.3783], ["N", 1.0, 0.3333, 0.3783], ["H", 0.3333, 1.0, 0.3556], ["H", 0.1667, 0.1667, 0.3556], ["H", 0.3333, 0.5, 0.3556], ["H", 0.5, 0.8333, 0.3556], ["H", 0.6667, 0.6667, 0.3556], ["H", 0.6667, 0.1667, 0.3556], ["H", 0.8333, 0.5, 0.3556], ["H", 0.0, 0.8333, 0.3556], ["H", 1.0, 0.3333, 0.3556], ["Ga", 0.9994, 0.509, 0.9998], ["Ga", 0.1678, 0.8361, 0.0003], ["Ga", 0.9909, 0.997, 0.0003], ["Ga", 0.1651, 0.334, 0.0003], ["Ga", 0.3323, 0.668, 0.0004], ["Ga", 0.3331, 0.1657, 0.9979], ["Ga", 0.4989, 0.4949, 0.002], ["Ga", 0.6642, 0.8316, 0.0011], ["Ga", 0.4975, 0.0013, 0.0003], ["Ga", 0.6617, 0.3316, 0.0013], ["Ga", 0.8286, 0.6651, 0.0007], ["Ga", 0.827, 0.1592, 0.0002], ["N", 0.17, 0.6704, 0.0152], ["N", 0.3329, 0.0024, 0.0146], ["N", 0.164, 0.1648, 0.0126], ["N", 0.3343, 0.5019, 0.0144], ["N", 0.4985, 0.8341, 0.0139], ["N", 0.4948, 0.3281, 0.0154], ["N", 0.6632, 0.6654, 0.0151], ["N", 0.827, 0.9974, 0.0163], ["N", 0.6644, 0.1661, 0.0147], ["N", 0.8274, 0.4981, 0.0145], ["N", 0.9972, 0.8321, 0.0142], ["N", 0.9945, 0.3342, 0.0122], ["Ga", 0.1675, 0.6676, 0.058], ["Ga", 0.3335, 0.0008, 0.0576], ["Ga", 0.1669, 0.1662, 0.0568], ["Ga", 0.3338, 0.5007, 0.0578], ["Ga", 0.4999, 0.8336, 0.0575], ["Ga", 0.499, 0.3319, 0.0581], ["Ga", 0.6667, 0.6668, 0.0581], ["Ga", 0.8327, 0.9997, 0.0585], ["Ga", 0.6664, 0.1664, 0.0577], ["Ga", 0.8325, 0.4997, 0.0578], ["Ga", 0.9999, 0.8332, 0.0575], ["Ga", 0.9989, 0.3335, 0.0569], ["N", 0.0, 0.5, 0.0719], ["N", 0.1667, 0.8333, 0.0719], ["N", 0.0, 0.0, 0.0719], ["N", 0.1667, 0.3333, 0.0719], ["N", 0.3333, 0.6667, 0.0719], ["N", 0.3333, 0.1667, 0.0719], ["N", 0.5, 0.5, 0.0719], ["N", 0.6667, 0.8333, 0.0719], ["N", 0.5, 0.0, 0.0719], ["N", 0.6667, 0.3333, 0.0719], ["N", 0.8333, 0.6667, 0.0719], ["N", 0.8333, 0.1667, 0.0719], ["Ga", 0.0, 0.5, 0.1154], ["Ga", 0.1667, 0.8333, 0.1154], ["Ga", 0.0, 0.0, 0.1154], ["Ga", 0.1667, 0.3333, 0.1154], ["Ga", 0.3333, 0.6667, 0.1154], ["Ga", 0.3333, 0.1667, 0.1154], ["Ga", 0.5, 0.5, 0.1154], ["Ga", 0.6667, 0.8333, 0.1154], ["Ga", 0.5, 0.0, 0.1154], ["Ga", 0.6667, 0.3333, 0.1154], ["Ga", 0.8333, 0.6667, 0.1154], ["Ga", 0.8333, 0.1667, 0.1154], ["N", 0.1667, 0.6667, 0.1296], ["N", 0.3333, 1.0, 0.1296], ["N", 0.1667, 0.1667, 0.1296], ["N", 0.3333, 0.5, 0.1296], ["N", 0.5, 0.8333, 0.1296], ["N", 0.5, 0.3333, 0.1296], ["N", 0.6667, 0.6667, 0.1296], ["N", 0.8333, 1.0, 0.1296], ["N", 0.6667, 0.1667, 0.1296], ["N", 0.8333, 0.5, 0.1296], ["N", 0.0, 0.8333, 0.1296], ["N", 1.0, 0.3333, 0.1296], ["Ga", 0.1667, 0.6667, 0.1731], ["Ga", 0.3333, 1.0, 0.1731], ["Ga", 0.1667, 0.1667, 0.1731], ["Ga", 0.3333, 0.5, 0.1731], ["Ga", 0.5, 0.8333, 0.1731], ["Ga", 0.5, 0.3333, 0.1731], ["Ga", 0.6667, 0.6667, 0.1731], ["Ga", 0.8333, 1.0, 0.1731], ["Ga", 0.6667, 0.1667, 0.1731], ["Ga", 0.8333, 0.5, 0.1731], ["Ga", 0.0, 0.8333, 0.1731], ["Ga", 1.0, 0.3333, 0.1731], ["N", 0.0, 0.5, 0.1873], ["N", 0.1667, 0.8333, 0.1873], ["N", 0.0, 0.0, 0.1873], ["N", 0.1667, 0.3333, 0.1873], ["N", 0.3333, 0.6667, 0.1873], ["N", 0.3333, 0.1667, 0.1873], ["N", 0.5, 0.5, 0.1873], ["N", 0.6667, 0.8333, 0.1873], ["N", 0.5, 0.0, 0.1873], ["N", 0.6667, 0.3333, 0.1873], ["N", 0.8333, 0.6667, 0.1873], ["N", 0.8333, 0.1667, 0.1873], ["Ga", 0.0, 0.5, 0.2308], ["Ga", 0.1667, 0.8333, 0.2308], ["Ga", 0.0, 0.0, 0.2308], ["Ga", 0.1667, 0.3333, 0.2308], ["Ga", 0.3333, 0.6667, 0.2308], ["Ga", 0.3333, 0.1667, 0.2308], ["Ga", 0.5, 0.5, 0.2308], ["Ga", 0.6667, 0.8333, 0.2308], ["Ga", 0.5, 0.0, 0.2308], ["Ga", 0.6667, 0.3333, 0.2308], ["Ga", 0.8333, 0.6667, 0.2308], ["Ga", 0.8333, 0.1667, 0.2308], ["N", 0.1667, 0.6667, 0.245], ["N", 0.3333, 1.0, 0.245], ["N", 0.1667, 0.1667, 0.245], ["N", 0.3333, 0.5, 0.245], ["N", 0.5, 0.8333, 0.245], ["N", 0.5, 0.3333, 0.245], ["N", 0.6667, 0.6667, 0.245], ["N", 0.8333, 1.0, 0.245], ["N", 0.6667, 0.1667, 0.245], ["N", 0.8333, 0.5, 0.245], ["N", 0.0, 0.8333, 0.245], ["N", 1.0, 0.3333, 0.245], ["H", 0.3333, 1.0, 0.2677], ["H", 0.1667, 0.1667, 0.2677], ["H", 0.3333, 0.5, 0.2677], ["H", 0.5, 0.8333, 0.2677], ["H", 0.6667, 0.6667, 0.2677], ["H", 0.6667, 0.1667, 0.2677], ["H", 0.8333, 0.5, 0.2677], ["H", 0.0, 0.8333, 0.2677], ["H", 1.0, 0.3333, 0.2677], ["O", 0.6028, 0.2271, 0.7884], ["O", 0.5949, 0.9915, 0.7633], ["O", 0.1689, 0.8815, 0.8539], ["O", 0.6557, 0.8113, 0.9588], ["Be", 0.2764, 0.0284, 0.7634], ["Be", 0.8815, 0.0516, 0.8774], ["Be", 0.2322, 0.0393, 0.8586], ["O", 0.7752, 0.3962, 0.877], ["Ti", 0.9505, 0.4761, 0.8973], ["Ti", 0.2928, 0.9953, 0.6916], ["Be", 0.141, 0.3011, 0.8609], ["O", 0.828, 0.0537, 0.711], ["Be", 0.0292, 0.0424, 0.7794], ["Ti", 0.0753, 0.3383, 0.7937], ["Be", 0.9849, 0.8137, 0.7847], ["O", 0.0087, 0.0783, 0.7474], ["O", 0.9518, 0.6277, 0.9087], ["Ti", 0.2186, 0.7674, 0.8666], ["O", 0.6378, 0.3041, 0.9601], ["O", 0.2743, 0.3525, 0.8836], ["Be", 0.0401, 0.9705, 0.7326], ["O", 0.6521, 0.7663, 0.7648], ["O", 0.026, 0.3088, 0.712], ["Be", 0.8964, 0.5196, 0.807], ["Be", 0.0338, 0.9299, 0.6825], ["Ti", 0.6952, 0.1974, 0.9391], ["Ti", 0.4325, 0.7323, 0.8309], ["O", 0.0437, 0.1576, 0.8739], ["O", 0.1896, 0.3802, 0.9612], ["O", 0.4416, 0.612, 0.8568], ["Ti", 0.9587, 0.1637, 0.6815], ["O", 0.5283, 0.1427, 0.8493], ["O", 0.1257, 0.4927, 0.911], ["Be", 0.7839, 0.8355, 0.8921], ["O", 0.2676, 0.1036, 0.8899], ["O", 0.8971, 0.2221, 0.767], ["Ti", 0.9954, 0.7285, 0.9425], ["O", 0.5458, 0.8977, 0.9083], ["O", 0.0722, 0.5762, 0.8641], ["O", 0.2912, 0.1365, 0.8312], ["Ti", 0.5058, 0.264, 0.7427], ["Be", 0.1213, 0.6461, 0.7971], ["O", 0.2095, 0.4588, 0.7728], ["O", 0.358, 0.9622, 0.7898], ["Ti", 0.4364, 0.1201, 0.8117], ["Be", 0.9386, 0.1592, 0.7379], ["O", 0.8422, 0.9712, 0.9126], ["Be", 0.1742, 0.1874, 0.8947], ["O", 0.4185, 0.8556, 0.8572], ["O", 0.5257, 0.3694, 0.91], ["O", 0.0352, 0.8945, 0.9205], ["O", 0.4366, 0.9333, 0.6659], ["O", 0.1755, 0.8808, 0.9603], ["Be", 0.9839, 0.0024, 0.9301], ["O", 0.443, 0.5708, 0.9197], ["O", 0.5953, 0.4463, 0.7666], ["O", 0.4962, 0.4583, 0.6638], ["O", 0.3859, 0.1641, 0.6649], ["O", 0.1131, 0.1864, 0.7984], ["Ti", 0.1423, 0.4674, 0.6893], ["Ti", 0.6814, 0.633, 0.7526], ["Be", 0.6667, 0.5231, 0.8335], ["O", 0.1469, 0.3336, 0.664], ["Ti", 0.2589, 0.5105, 0.9343], ["O", 0.9966, 0.0301, 0.6625], ["O", 0.6911, 0.8345, 0.6637], ["O", 0.2834, 0.8383, 0.7112], ["O", 0.5847, 0.1539, 0.9045], ["O", 0.9222, 0.9078, 0.7992], ["O", 0.6879, 0.662, 0.8231], ["O", 0.849, 0.6485, 0.6622], ["O", 0.0099, 0.4709, 0.8093], ["Be", 0.2498, 0.1896, 0.8032], ["O", 0.6968, 0.6832, 0.9029], ["O", 0.8237, 0.8957, 0.8605], ["Ti", 0.5936, 0.307, 0.8783], ["O", 0.2708, 0.8335, 0.9068], ["O", 0.8556, 0.3281, 0.9254], ["O", 0.5017, 0.3575, 0.71], ["O", 0.8332, 0.4384, 0.7714], ["O", 0.8687, 0.7069, 0.7582], ["Be", 0.5055, 0.3167, 0.6746], ["Ti", 0.3907, 0.7831, 0.6935], ["Ti", 0.7109, 0.1799, 0.7625], ["O", 0.6036, 0.8638, 0.8194], ["Ti", 0.9542, 0.5953, 0.7528], ["O", 0.8924, 0.5362, 0.7151], ["O", 0.0057, 0.495, 0.6645], ["O", 0.9292, 0.9865, 0.9627], ["Ti", 0.7361, 0.8515, 0.7011], ["O", 0.9077, 0.862, 0.7078], ["O", 0.262, 0.5835, 0.7176], ["Be", 0.5067, 0.3306, 0.9455], ["O", 0.4862, 0.9978, 0.9588], ["O", 0.1118, 0.9424, 0.7651], ["O", 0.1548, 0.02, 0.7065], ["Ti", 0.4057, 0.8507, 0.9334], ["O", 0.7459, 0.463, 0.8188], ["O", 0.1324, 0.6367, 0.7615], ["Be", 0.791, 0.9721, 0.9473], ["O", 0.4001, 0.7473, 0.7673], ["Be", 0.4355, 0.8981, 0.7728], ["Ti", 0.4556, 0.4882, 0.8833], ["Ti", 0.2221, 0.0408, 0.929], ["O", 0.3043, 0.6359, 0.6643], ["O", 0.2409, 0.6752, 0.823], ["O", 0.5508, 0.8237, 0.7158], ["Ti", 0.7628, 0.8406, 0.8219], ["O", 0.7676, 0.0992, 0.9607], ["O", 0.1413, 0.388, 0.8355], ["O", 0.8172, 0.682, 0.9589], ["O", 0.8428, 0.1858, 0.6597], ["O", 0.6396, 0.6379, 0.7129], ["Be", 0.5416, 0.505, 0.6957], ["O", 0.0008, 0.6861, 0.799], ["O", 0.6552, 0.2415, 0.7316], ["Ti", 0.8439, 0.4997, 0.6774], ["O", 0.0131, 0.6017, 0.9652], ["O", 0.1342, 0.1435, 0.9283], ["O", 0.1431, 0.8855, 0.6635], ["Be", 0.2597, 0.6085, 0.7542], ["O", 0.3303, 0.6821, 0.9576], ["O", 0.362, 0.1836, 0.9567], ["O", 0.7564, 0.0853, 0.8697], ["O", 0.5366, 0.4803, 0.9621], ["O", 0.5473, 0.4267, 0.8555], ["O", 0.3563, 0.1905, 0.7799], ["Be", 0.1131, 0.5143, 0.8365], ["Ti", 0.5825, 0.0237, 0.8755], ["Be", 0.5528, 0.8205, 0.7522], ["O", 0.3742, 0.0828, 0.7337], ["Ti", 0.6372, 0.651, 0.9403], ["Be", 0.6874, 0.4013, 0.7877], ["O", 0.6679, 0.3518, 0.6647]]}, "structure_after_r2scan": {"lattice_angstrom": [[9.567, 5.524, 0.0], [-9.567, 5.524, 0.0], [0.0, 0.0, 45.016]], "sites_fractional": [["Ga", 0.0066, 0.4997, 0.6215], ["Ga", 0.1636, 0.8393, 0.6248], ["Ga", 0.0015, 0.0045, 0.6222], ["Ga", 0.1706, 0.3344, 0.6227], ["Ga", 0.3334, 0.6657, 0.6236], ["Ga", 0.3403, 0.1651, 0.6245], ["Ga", 0.5022, 0.4981, 0.6241], ["Ga", 0.6723, 0.8343, 0.6235], ["Ga", 0.4932, 0.9913, 0.6262], ["Ga", 0.6668, 0.3315, 0.6229], ["Ga", 0.8351, 0.6657, 0.6221], ["Ga", 0.8329, 0.1679, 0.6199], ["N", 0.1686, 0.6728, 0.6099], ["N", 0.3336, 0.9977, 0.6092], ["N", 0.1742, 0.1689, 0.6097], ["N", 0.3368, 0.5008, 0.6093], ["N", 0.5028, 0.8312, 0.6102], ["N", 0.5021, 0.3328, 0.6086], ["N", 0.6677, 0.6652, 0.6095], ["N", 0.8341, 0.001, 0.6078], ["N", 0.6597, 0.1607, 0.61], ["N", 0.8365, 0.4969, 0.6087], ["N", 0.9978, 0.8355, 0.6086], ["N", 0.0045, 0.3343, 0.6074], ["Ga", 0.1674, 0.6686, 0.5661], ["Ga", 0.3336, 0.9999, 0.5662], ["Ga", 0.1686, 0.1673, 0.566], ["Ga", 0.3342, 0.5002, 0.5659], ["Ga", 0.5006, 0.8336, 0.5664], ["Ga", 0.4998, 0.3331, 0.5658], ["Ga", 0.6664, 0.6663, 0.566], ["Ga", 0.8333, 0.9994, 0.5651], ["Ga", 0.6641, 0.1652, 0.5661], ["Ga", 0.8335, 0.4992, 0.5654], ["Ga", 0.0002, 0.8337, 0.5656], ["Ga", 0.0012, 0.3339, 0.5647], ["N", 0.0, 0.5, 0.5514], ["N", 0.1667, 0.8333, 0.5514], ["N", 0.0, 0.0, 0.5514], ["N", 0.1667, 0.3333, 0.5514], ["N", 0.3333, 0.6667, 0.5514], ["N", 0.3333, 0.1667, 0.5514], ["N", 0.5, 0.5, 0.5514], ["N", 0.6667, 0.8333, 0.5514], ["N", 0.5, 0.0, 0.5514], ["N", 0.6667, 0.3333, 0.5514], ["N", 0.8333, 0.6667, 0.5514], ["N", 0.8333, 0.1667, 0.5514], ["Ga", 0.0, 0.5, 0.5079], ["Ga", 0.1667, 0.8333, 0.5079], ["Ga", 0.0, 0.0, 0.5079], ["Ga", 0.1667, 0.3333, 0.5079], ["Ga", 0.3333, 0.6667, 0.5079], ["Ga", 0.3333, 0.1667, 0.5079], ["Ga", 0.5, 0.5, 0.5079], ["Ga", 0.6667, 0.8333, 0.5079], ["Ga", 0.5, 0.0, 0.5079], ["Ga", 0.6667, 0.3333, 0.5079], ["Ga", 0.8333, 0.6667, 0.5079], ["Ga", 0.8333, 0.1667, 0.5079], ["N", 0.1667, 0.6667, 0.4937], ["N", 0.3333, 1.0, 0.4937], ["N", 0.1667, 0.1667, 0.4937], ["N", 0.3333, 0.5, 0.4937], ["N", 0.5, 0.8333, 0.4937], ["N", 0.5, 0.3333, 0.4937], ["N", 0.6667, 0.6667, 0.4937], ["N", 0.8333, 1.0, 0.4937], ["N", 0.6667, 0.1667, 0.4937], ["N", 0.8333, 0.5, 0.4937], ["N", 0.0, 0.8333, 0.4937], ["N", 1.0, 0.3333, 0.4937], ["Ga", 0.1667, 0.6667, 0.4502], ["Ga", 0.3333, 1.0, 0.4502], ["Ga", 0.1667, 0.1667, 0.4502], ["Ga", 0.3333, 0.5, 0.4502], ["Ga", 0.5, 0.8333, 0.4502], ["Ga", 0.5, 0.3333, 0.4502], ["Ga", 0.6667, 0.6667, 0.4502], ["Ga", 0.8333, 1.0, 0.4502], ["Ga", 0.6667, 0.1667, 0.4502], ["Ga", 0.8333, 0.5, 0.4502], ["Ga", 0.0, 0.8333, 0.4502], ["Ga", 1.0, 0.3333, 0.4502], ["N", 0.0, 0.5, 0.436], ["N", 0.1667, 0.8333, 0.436], ["N", 0.0, 0.0, 0.436], ["N", 0.1667, 0.3333, 0.436], ["N", 0.3333, 0.6667, 0.436], ["N", 0.3333, 0.1667, 0.436], ["N", 0.5, 0.5, 0.436], ["N", 0.6667, 0.8333, 0.436], ["N", 0.5, 0.0, 0.436], ["N", 0.6667, 0.3333, 0.436], ["N", 0.8333, 0.6667, 0.436], ["N", 0.8333, 0.1667, 0.436], ["Ga", 0.0, 0.5, 0.3925], ["Ga", 0.1667, 0.8333, 0.3925], ["Ga", 0.0, 0.0, 0.3925], ["Ga", 0.1667, 0.3333, 0.3925], ["Ga", 0.3333, 0.6667, 0.3925], ["Ga", 0.3333, 0.1667, 0.3925], ["Ga", 0.5, 0.5, 0.3925], ["Ga", 0.6667, 0.8333, 0.3925], ["Ga", 0.5, 0.0, 0.3925], ["Ga", 0.6667, 0.3333, 0.3925], ["Ga", 0.8333, 0.6667, 0.3925], ["Ga", 0.8333, 0.1667, 0.3925], ["N", 0.1667, 0.6667, 0.3783], ["N", 0.3333, 1.0, 0.3783], ["N", 0.1667, 0.1667, 0.3783], ["N", 0.3333, 0.5, 0.3783], ["N", 0.5, 0.8333, 0.3783], ["N", 0.5, 0.3333, 0.3783], ["N", 0.6667, 0.6667, 0.3783], ["N", 0.8333, 1.0, 0.3783], ["N", 0.6667, 0.1667, 0.3783], ["N", 0.8333, 0.5, 0.3783], ["N", 0.0, 0.8333, 0.3783], ["N", 1.0, 0.3333, 0.3783], ["H", 0.3333, 1.0, 0.3556], ["H", 0.1667, 0.1667, 0.3556], ["H", 0.3333, 0.5, 0.3556], ["H", 0.5, 0.8333, 0.3556], ["H", 0.6667, 0.6667, 0.3556], ["H", 0.6667, 0.1667, 0.3556], ["H", 0.8333, 0.5, 0.3556], ["H", 0.0, 0.8333, 0.3556], ["H", 1.0, 0.3333, 0.3556], ["Ga", 0.0004, 0.5098, 0.9995], ["Ga", 0.1692, 0.8374, 0.0], ["Ga", 0.9925, 0.998, 0.0002], ["Ga", 0.1665, 0.3346, 0.0001], ["Ga", 0.3334, 0.6684, 0.0002], ["Ga", 0.3347, 0.1669, 0.9977], ["Ga", 0.5001, 0.4956, 0.0015], ["Ga", 0.6652, 0.8322, 0.0008], ["Ga", 0.498, 0.0013, 0.9998], ["Ga", 0.663, 0.332, 0.0009], ["Ga", 0.8298, 0.666, 0.0005], ["Ga", 0.8279, 0.1595, 0.9999], ["N", 0.1709, 0.6712, 0.0149], ["N", 0.3343, 0.0034, 0.0144], ["N", 0.1656, 0.1657, 0.0126], ["N", 0.3355, 0.5026, 0.0142], ["N", 0.4996, 0.8347, 0.0137], ["N", 0.4964, 0.3292, 0.0152], ["N", 0.6644, 0.6661, 0.0149], ["N", 0.828, 0.9979, 0.016], ["N", 0.6652, 0.1663, 0.0143], ["N", 0.8286, 0.499, 0.0144], ["N", 0.9985, 0.8327, 0.014], ["N", 0.9959, 0.3349, 0.0119], ["Ga", 0.1676, 0.6678, 0.0578], ["Ga", 0.3336, 0.0009, 0.0574], ["Ga", 0.1671, 0.1663, 0.0568], ["Ga", 0.334, 0.5009, 0.0577], ["Ga", 0.5, 0.8338, 0.0574], ["Ga", 0.4991, 0.332, 0.058], ["Ga", 0.6667, 0.6669, 0.058], ["Ga", 0.8326, 0.9998, 0.0584], ["Ga", 0.6664, 0.1664, 0.0576], ["Ga", 0.8326, 0.4999, 0.0576], ["Ga", 1.0, 0.8333, 0.0574], ["Ga", 0.999, 0.3336, 0.0567], ["N", 0.0, 0.5, 0.0719], ["N", 0.1667, 0.8333, 0.0719], ["N", 0.0, 0.0, 0.0719], ["N", 0.1667, 0.3333, 0.0719], ["N", 0.3333, 0.6667, 0.0719], ["N", 0.3333, 0.1667, 0.0719], ["N", 0.5, 0.5, 0.0719], ["N", 0.6667, 0.8333, 0.0719], ["N", 0.5, 0.0, 0.0719], ["N", 0.6667, 0.3333, 0.0719], ["N", 0.8333, 0.6667, 0.0719], ["N", 0.8333, 0.1667, 0.0719], ["Ga", 0.0, 0.5, 0.1154], ["Ga", 0.1667, 0.8333, 0.1154], ["Ga", 0.0, 0.0, 0.1154], ["Ga", 0.1667, 0.3333, 0.1154], ["Ga", 0.3333, 0.6667, 0.1154], ["Ga", 0.3333, 0.1667, 0.1154], ["Ga", 0.5, 0.5, 0.1154], ["Ga", 0.6667, 0.8333, 0.1154], ["Ga", 0.5, 0.0, 0.1154], ["Ga", 0.6667, 0.3333, 0.1154], ["Ga", 0.8333, 0.6667, 0.1154], ["Ga", 0.8333, 0.1667, 0.1154], ["N", 0.1667, 0.6667, 0.1296], ["N", 0.3333, 1.0, 0.1296], ["N", 0.1667, 0.1667, 0.1296], ["N", 0.3333, 0.5, 0.1296], ["N", 0.5, 0.8333, 0.1296], ["N", 0.5, 0.3333, 0.1296], ["N", 0.6667, 0.6667, 0.1296], ["N", 0.8333, 1.0, 0.1296], ["N", 0.6667, 0.1667, 0.1296], ["N", 0.8333, 0.5, 0.1296], ["N", 0.0, 0.8333, 0.1296], ["N", 1.0, 0.3333, 0.1296], ["Ga", 0.1667, 0.6667, 0.1731], ["Ga", 0.3333, 1.0, 0.1731], ["Ga", 0.1667, 0.1667, 0.1731], ["Ga", 0.3333, 0.5, 0.1731], ["Ga", 0.5, 0.8333, 0.1731], ["Ga", 0.5, 0.3333, 0.1731], ["Ga", 0.6667, 0.6667, 0.1731], ["Ga", 0.8333, 1.0, 0.1731], ["Ga", 0.6667, 0.1667, 0.1731], ["Ga", 0.8333, 0.5, 0.1731], ["Ga", 0.0, 0.8333, 0.1731], ["Ga", 1.0, 0.3333, 0.1731], ["N", 0.0, 0.5, 0.1873], ["N", 0.1667, 0.8333, 0.1873], ["N", 0.0, 0.0, 0.1873], ["N", 0.1667, 0.3333, 0.1873], ["N", 0.3333, 0.6667, 0.1873], ["N", 0.3333, 0.1667, 0.1873], ["N", 0.5, 0.5, 0.1873], ["N", 0.6667, 0.8333, 0.1873], ["N", 0.5, 0.0, 0.1873], ["N", 0.6667, 0.3333, 0.1873], ["N", 0.8333, 0.6667, 0.1873], ["N", 0.8333, 0.1667, 0.1873], ["Ga", 0.0, 0.5, 0.2308], ["Ga", 0.1667, 0.8333, 0.2308], ["Ga", 0.0, 0.0, 0.2308], ["Ga", 0.1667, 0.3333, 0.2308], ["Ga", 0.3333, 0.6667, 0.2308], ["Ga", 0.3333, 0.1667, 0.2308], ["Ga", 0.5, 0.5, 0.2308], ["Ga", 0.6667, 0.8333, 0.2308], ["Ga", 0.5, 0.0, 0.2308], ["Ga", 0.6667, 0.3333, 0.2308], ["Ga", 0.8333, 0.6667, 0.2308], ["Ga", 0.8333, 0.1667, 0.2308], ["N", 0.1667, 0.6667, 0.245], ["N", 0.3333, 1.0, 0.245], ["N", 0.1667, 0.1667, 0.245], ["N", 0.3333, 0.5, 0.245], ["N", 0.5, 0.8333, 0.245], ["N", 0.5, 0.3333, 0.245], ["N", 0.6667, 0.6667, 0.245], ["N", 0.8333, 1.0, 0.245], ["N", 0.6667, 0.1667, 0.245], ["N", 0.8333, 0.5, 0.245], ["N", 0.0, 0.8333, 0.245], ["N", 1.0, 0.3333, 0.245], ["H", 0.3333, 1.0, 0.2677], ["H", 0.1667, 0.1667, 0.2677], ["H", 0.3333, 0.5, 0.2677], ["H", 0.5, 0.8333, 0.2677], ["H", 0.6667, 0.6667, 0.2677], ["H", 0.6667, 0.1667, 0.2677], ["H", 0.8333, 0.5, 0.2677], ["H", 0.0, 0.8333, 0.2677], ["H", 1.0, 0.3333, 0.2677], ["O", 0.6155, 0.2351, 0.7874], ["O", 0.6071, 0.0009, 0.7625], ["O", 0.1862, 0.8877, 0.8527], ["O", 0.6594, 0.8129, 0.9584], ["Be", 0.2897, 0.0356, 0.763], ["Be", 0.8901, 0.0541, 0.8772], ["Be", 0.2461, 0.0443, 0.8581], ["O", 0.786, 0.3965, 0.876], ["Ti", 0.9598, 0.4796, 0.8971], ["Ti", 0.3015, 0.0001, 0.6915], ["Be", 0.1514, 0.3043, 0.8604], ["O", 0.8368, 0.0607, 0.7115], ["Be", 0.0418, 0.0499, 0.7793], ["Ti", 0.0886, 0.3459, 0.7935], ["Be", 0.9994, 0.821, 0.7845], ["O", 0.0199, 0.0836, 0.7473], ["O", 0.9565, 0.6301, 0.9078], ["Ti", 0.2324, 0.7702, 0.8652], ["O", 0.6409, 0.3067, 0.9597], ["O", 0.2841, 0.3523, 0.8825], ["Be", 0.053, 0.9773, 0.7326], ["O", 0.674, 0.7839, 0.7617], ["O", 0.0363, 0.3164, 0.712], ["Be", 0.9098, 0.5262, 0.8067], ["Be", 0.0443, 0.939, 0.6826], ["Ti", 0.7001, 0.2004, 0.9388], ["Ti", 0.4476, 0.7362, 0.8298], ["O", 0.0515, 0.1607, 0.8733], ["O", 0.1972, 0.3775, 0.9609], ["O", 0.4544, 0.614, 0.8554], ["Ti", 0.9666, 0.1705, 0.6817], ["O", 0.5392, 0.1483, 0.849], ["O", 0.1321, 0.4917, 0.9111], ["Be", 0.7945, 0.8376, 0.8923], ["O", 0.2732, 0.103, 0.8899], ["O", 0.9105, 0.2292, 0.7669], ["Ti", 0.9966, 0.7266, 0.9422], ["O", 0.5588, 0.9029, 0.9081], ["O", 0.0834, 0.58, 0.864], ["O", 0.3047, 0.1445, 0.8311], ["Ti", 0.5183, 0.2708, 0.7426], ["Be", 0.1349, 0.6534, 0.7973], ["O", 0.2241, 0.4659, 0.7726], ["O", 0.3729, 0.9705, 0.7897], ["Ti", 0.4505, 0.1293, 0.8113], ["Be", 0.9479, 0.1623, 0.7382], ["O", 0.8485, 0.974, 0.9123], ["Be", 0.1811, 0.1876, 0.894], ["O", 0.4341, 0.8591, 0.8564], ["O", 0.5323, 0.3716, 0.9095], ["O", 0.038, 0.894, 0.92], ["O", 0.4417, 0.9367, 0.6658], ["O", 0.1762, 0.8788, 0.9598], ["Be", 0.9885, 0.0027, 0.9298], ["O", 0.4485, 0.5741, 0.9186], ["O", 0.6105, 0.454, 0.7662], ["O", 0.5043, 0.4636, 0.6638], ["O", 0.3937, 0.1692, 0.6645], ["O", 0.1266, 0.1933, 0.7979], ["Ti", 0.151, 0.4742, 0.6894], ["Ti", 0.6963, 0.6421, 0.7524], ["Be", 0.6793, 0.5292, 0.8323], ["O", 0.1513, 0.3381, 0.6637], ["Ti", 0.2659, 0.5099, 0.9344], ["O", 0.0043, 0.0375, 0.6626], ["O", 0.7009, 0.84, 0.664], ["O", 0.289, 0.8429, 0.711], ["O", 0.5922, 0.1567, 0.904], ["O", 0.9366, 0.9143, 0.799], ["O", 0.698, 0.6645, 0.8199], ["O", 0.8582, 0.6493, 0.6621], ["O", 0.024, 0.4785, 0.8089], ["Be", 0.263, 0.1969, 0.8032], ["O", 0.7029, 0.6851, 0.9027], ["O", 0.8342, 0.8958, 0.8607], ["Ti", 0.6047, 0.3119, 0.8777], ["O", 0.2832, 0.8309, 0.9058], ["O", 0.8603, 0.33, 0.9249], ["O", 0.5125, 0.3632, 0.7098], ["O", 0.8476, 0.4457, 0.7707], ["O", 0.8833, 0.7138, 0.7576], ["Be", 0.5131, 0.321, 0.6746], ["Ti", 0.3966, 0.7864, 0.6936], ["Ti", 0.7254, 0.1895, 0.7618], ["O", 0.6195, 0.8675, 0.8184], ["Ti", 0.9708, 0.6041, 0.7527], ["O", 0.9157, 0.5466, 0.7148], ["O", 0.0103, 0.4952, 0.6639], ["O", 0.9335, 0.9876, 0.9624], ["Ti", 0.7464, 0.8573, 0.7018], ["O", 0.9183, 0.8688, 0.7077], ["O", 0.2734, 0.5915, 0.7176], ["Be", 0.5101, 0.3324, 0.945], ["O", 0.4873, 0.9968, 0.9583], ["O", 0.1258, 0.9484, 0.7647], ["O", 0.1654, 0.0286, 0.7062], ["Ti", 0.416, 0.8504, 0.9328], ["O", 0.759, 0.4681, 0.8183], ["O", 0.1496, 0.6473, 0.7619], ["Be", 0.7958, 0.9745, 0.9472], ["O", 0.4166, 0.7549, 0.7679], ["Be", 0.4508, 0.906, 0.7733], ["Ti", 0.4647, 0.4901, 0.8827], ["Ti", 0.2254, 0.0407, 0.929], ["O", 0.3093, 0.6397, 0.6641], ["O", 0.2533, 0.6806, 0.8232], ["O", 0.5577, 0.8295, 0.7152], ["Ti", 0.7773, 0.8446, 0.8219], ["O", 0.7711, 0.1003, 0.9602], ["O", 0.1535, 0.3935, 0.8353], ["O", 0.819, 0.6814, 0.9587], ["O", 0.8479, 0.1888, 0.66], ["O", 0.6525, 0.6422, 0.7126], ["Be", 0.5511, 0.51, 0.6957], ["O", 0.014, 0.6931, 0.7989], ["O", 0.6691, 0.2506, 0.7309], ["Ti", 0.852, 0.5013, 0.6779], ["O", 0.0124, 0.5969, 0.9642], ["O", 0.1383, 0.1433, 0.9276], ["O", 0.1497, 0.8922, 0.6634], ["Be", 0.2741, 0.6168, 0.7544], ["O", 0.3359, 0.6808, 0.9575], ["O", 0.365, 0.184, 0.9564], ["O", 0.7664, 0.0885, 0.8688], ["O", 0.5368, 0.4813, 0.9615], ["O", 0.5632, 0.4354, 0.8551], ["O", 0.3688, 0.1975, 0.7796], ["Be", 0.125, 0.5188, 0.8364], ["Ti", 0.5928, 0.0273, 0.8752], ["Be", 0.5668, 0.8307, 0.7514], ["O", 0.3866, 0.0897, 0.7332], ["Ti", 0.6409, 0.6525, 0.9399], ["Be", 0.7022, 0.4095, 0.7869], ["O", 0.6748, 0.3555, 0.6645]]}, "definitions": "The barrier for holes is the channel's valence edge less the insulator's, and that for electrons is the insulator's conduction edge less the channel's. By our own rule, the glass's valence edge passes over one filled level for every 20 anions, which in oxides usually puts it 0.2 to 0.7 eV under the highest, and with nitrogen can put it further. Its conduction edge passes over up to as many empty levels that are spread over fewer than ten atoms.", "run_times": ["r²SCAN and HSE06 on the channel's crystal (4 atoms): 11 s on 16 vCPUs (Intel Xeon).", "melt, quench and vibrations of the glass with PET-MAD, 6 runs (120 atoms): 2,001 to 2,997 s each on 4 vCPUs (AMD EPYC, Intel Xeon).", "r²SCAN relaxation of the glass in the DFT code, 6 runs (120 atoms): 255 to 1,014 s each on 16 vCPUs (AMD EPYC, Intel Xeon).", "levels of the glass in the DFT code, once with HSE06 and twice with dielectric-dependent PBE0, 6 runs (120 atoms): 254 to 688 s each on 16 vCPUs (AMD EPYC, Intel Xeon).", "melt and quench of the insulator on the channel with PET-MAD, 10 runs (302 atoms): 736 to 1,907 s each on 16 vCPUs (AMD EPYC, Intel Xeon).", "r²SCAN relaxation of the stack in the DFT code, 10 runs (392 atoms): 367 to 690 s each on 16 vCPUs (AMD EPYC, Intel Xeon)."]}